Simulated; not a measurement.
{"formula": "Li2AgRhCl6", "space_group": "R3", "property": "band gap", "method": {"name": "HSE06, without phonons or spin–orbit coupling, but for the values that name the coupling", "program": "dft", "known_error": "In our tests on 13 compounds of Ru, Rh or Os without moments, to which it gave under 2.3 eV, HSE06's gap was always wider than the measured one, by 0.35 eV on average."}, "notes": ["If this gap lies between the filled and the empty d levels of Rh, excitations within that shell can absorb light far below it.", "HSE06's band edges were sought on its k-mesh, at points where the ground state's bands lie at or near their edges, and where its own levels pointed to a narrower gap. So a place that symmetry doesn't fix is usually taken from those bands, and is only rough.", "Coordinates of k are in the reciprocal axes of the conventional cell."], "values": {"band_gap_eV": 2.96, "gap_type": "indirect", "valence_top_at": "near k = (0.5, −0.25, 0.75)", "conduction_bottom_at": "zone-boundary point k = (0, 0.5, 1)", "least_direct_gap_eV": 3.0, "least_direct_gap_at": "near k = (0.43, −0.33, 0.97)", "band_gap_with_spin_orbit_eV": 2.92}, "structure": {"cell": {"a": 6.321, "c": 17.457}, "sites": [["Li", "3a", 0, 0, 0], ["Li", "3a", 0, 0, 0.4828], ["Ag", "3a", 0, 0, 0.1881], ["Rh", "3a", 0, 0, 0.6744], ["Cl", "9b", 0.0116, 0.3181, 0.7503], ["Cl", "9b", 0.0181, 0.7126, 0.5933]], "relaxed_in": "r²SCAN", "starting_structure": "a calculated one from the Alexandria database"}, "ground_state": {"method": "r²SCAN", "program": "dft", "energy_above_hull_meV_per_atom": 23, "band_gap_eV": 1.76, "magnetic_order": "none"}, "notes_on_the_results": {"notes": ["The gap with spin–orbit coupling is HSE06's, less the 0.04 eV that the coupling takes from the gap in r²SCAN on this structure."]}, "run_times": {"this_property": ["HSE06 single point with band energies (10 atoms, 4×4×4 k-mesh, bands at 3 k-points): 24 s on 16 vCPUs (Intel Xeon).", "r²SCAN+SOC single point with band energies (10 atoms, 4×4×4 k-mesh, with a search for the band edges over many further k-points): 20 s on 16 vCPUs (Intel Xeon).", "Together these used 12 vCPU-minutes.", "Of these, the runs added for a study of the band edges with spin–orbit coupling (methods run: r²SCAN+SOC) used 5.3 vCPU-minutes.", "A calculation may also rest on runs that weren't added for it."]}}